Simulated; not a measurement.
{"formula": "Sr2CaRhO6", "space_group": "Fm-3m", "property": "Bader charges", "method": {"name": "r²SCAN, with Bader's analysis of the density", "program": "our DFT code", "known_error": "In our tests on over 100 crystals, our DFT code's and VASP's mean charges of an element differed by 0.01 e in the median, and by about 0.3 e at most, in perchlorates, where our DFT code's match a calculation with all the electrons."}, "notes": ["A Bader charge is not an oxidation state: in a salt it's usually smaller, and in an alloy it also counts how the atoms share the space.", "Our own script averages the atoms' charges, and gives any maximum of the density on a bond between two like atoms of a non-metal or metalloid to those atoms.", "The remaining notes are on the crystal's structure and ground state.", "r²SCAN can choose the wrong magnetic order, or give one to a crystal that really has none."], "caution": "The crystal's structure or ground state is in some doubt; see the notes after the results.", "values": {"mean_charges_e": {"Sr": 1.66, "Ca": 1.54, "Rh": 2.06, "O": -1.15}, "mean_basin_volumes_Å3": {"Sr": 17.6, "Ca": 10.1, "Rh": 9.1, "O": 13.9}}, "structure": {"cell": {"a": 8.198}, "sites": [["Sr", "8c", 0.25, 0.25, 0.25], ["Ca", "4a", 0, 0, 0], ["Rh", "4b", 0.5, 0.5, 0.5], ["O", "24e", 0.268, 0, 0]], "relaxed_in": "r²SCAN", "starting_structure": "a calculated one from the Alexandria database"}, "ground_state": {"method": "r²SCAN", "program": "our DFT code", "energy_above_hull_meV_per_atom": 48, "magnetic_order": "antiferromagnetic"}, "notes_on_the_results": {"notes": ["The remaining notes are on the crystal's structure and ground state.", "The crystal lies 48 meV per atom above another structure of this formula, one from Alexandria in space group P2_1/c.", "Without a U, the gap in r²SCAN of a compound with moments on an open d shell can be several times too narrow.", "The ground state leaves out spin–orbit coupling, which is strong on Rh, and can change or remove the moments, and with them the order and any gap."]}, "run_times": {"this_property": ["Our DFT code, r²SCAN single point with Bader charges (20 atoms, 150 k-points, spin-polarised): 56 s on 16 vCPUs (Intel Xeon)."]}}